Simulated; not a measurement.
{"formula": "Ba2Sn2Sb2As", "space_group": "C2/m", "property": "Mössbauer parameters", "of": {"nucleus": "119Sn"}, "method": {"name": "r²SCAN+rVV10", "program": "dft", "known_error": "In our tests its isomer shifts missed 27 measured ones by 0.12 mm/s on average, and its splittings were typically a quarter off, and too large for tin(II)."}, "notes": ["The parameters are for atoms at rest. Velocities are for the γ ray of 23.87 keV. The splitting has the sign of eQVzz, for the excited level's tabulated quadrupole moment Q of −132 mb (Stone, IAEA, INDC(NDS)-0833, 2021).", "The isomer shift is against CaSnO₃ or SnO₂, from the density at the nucleus by a straight line that is fitted to the measured shifts of 27 sites. How well it ranks similar crystals hasn't been tested.", "Spin–orbit coupling is left out, which can move the gradients at and beside Sn and Sb. In our tests it moved some heavy elements' by next to nothing, and Bi's in Bi₂Se₃ by over half."], "caution": "The crystal's structure or ground state is in some doubt; see the notes after the results.", "values": {"sites": {"Sn": {"isomer_shift_mm_per_s": 2.48, "quadrupole_splitting_mm_per_s": -0.49, "Vzz_1e21_V_per_m2": 5.81, "asymmetry": 0.23, "Vzz_axis": "at 14° to its shortest bond (to As)"}}}, "structure": {"cell": {"a": 13.2, "b": 4.241, "c": 9.568, "beta": 118.53}, "sites": [["Ba", "4i", 0.4537, 0, 0.7112], ["Sn", "4i", 0.2303, 0, 0.1198], ["Sb", "4i", 0.1661, 0, 0.647], ["As", "2a", 0, 0, 0]], "relaxed_in": "r²SCAN+rVV10", "starting_structure": "a calculated one from the Alexandria database"}, "ground_state": {"method": "r²SCAN+rVV10", "program": "dft", "energy_above_hull_meV_per_atom": 68, "magnetic_order": "none"}, "notes_on_the_results": {"notes": ["By Löwdin's projections, Sn's valence shell holds 1.53 s and 2.30 p electrons, of which the p orbital along the axis of Vzz holds 0.72 electrons, and the two across it 0.79 each on average. These counts move charge from anions to cations, so they compare only between sites with like neighbours, and to about 0.03 electron. In our tests an imbalance of under 0.2 electron followed the gradient poorly. In a few test crystals an s electron was worth about +3.6 mm/s of shift, and a p electron −0.4.", "The remaining notes are on the crystal's structure and ground state.", "The crystal's relaxation moved far from the starting structure."]}, "run_times": {"this_property": ["r²SCAN+rVV10 single point with electric field gradients, 2 runs (7 atoms): 21 s (800 k-points) and 34 s (1,701 k-points) on 16 vCPUs (AMD EPYC).", "r²SCAN+rVV10 single point (7 atoms, 432 k-points): 20 s on 16 vCPUs (AMD EPYC).", "Together these used 20 vCPU-minutes."]}}